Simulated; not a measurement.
{"material": "CuPd(110) on TaC(110) (rock salt structure)", "family": "metal films on conducting carbides and nitrides", "design": {"metal": "CuPd(110)", "substrate": "TaC(110)"}, "interface": "CuPd(110) on TaC(110) (rock salt structure)", "metal_structure": "caesium chloride", "model": "A clean film on a clean face, at 0 K. It is strained to a common cell with at least six of its atoms to a layer, and never to a smaller one or a multiple of that, even where the two lattices match, so it usually meets the face at many different sites. The work of adhesion is the work to part them, or twice the metal's surface energy if that is less. The contact angle follows from it by the Young–Dupré equation.", "method": "r²SCAN+rVV10 with PAW at 450 eV, in the DFT code. The learned potential PET-MAD searched for the face's reconstruction and the film's placing, and DFT relaxed the lowest that it found, with the ceramic's lower half held and the film's outer layers rigid. There is no dipole correction. Each material's crystal and surface energy, and an insulator's band edges, were calculated once beforehand, and aren't among this design's timed runs.", "check_against_measurements": {"summary": "The work of adhesion was compared with published wetting, mostly read at second hand (Samsonov 1980, Xiao 1996, Nicholas 1998, Frage 2002, and others). Nearly all is of liquid drops, whose works were divided by 0.78, the median ratio of the liquids' measured tensions to the calculated surface energies. Only six pairs on these crystals were scored, too few for a verdict. Changes between Ag, Cu, Co and Ni on TiN were 0.89 J/m² off, against 1.68 for predicting none. The one change of substrate was 2.7 J/m² off, against a single doubtful angle for Co on ZrN, so the least change is supported only for a change of metal. On TiN and TiC, Ag, Cu, Co and Sn came out 0.5 to 1.2 J/m² too high. Pairs that reacted in the laboratory or were disputed were left out, though some are allowed here, such as Co on TiC. The angle was not scored, and the height is unchecked. Those six are all on the rock salt structure. Two that were found later, Cu on Mo₂C and Ag on Ti₂SnC, were missed by 0.1 and 0.2 J/m². The second was calculated to wet fully, so its value is just twice silver's surface energy. The other structures are unchecked, as are films of Sb, Bi and compounds.", "properties": {"work of adhesion": {"bar": "missed, with an error in a change of 1.30 J/m² where at most 0.45 was allowed, on 4 independent changes where 8 were needed", "least_change_taken_as_resolved": "1.5 J/m²"}}}, "warnings": ["The film is perfectly ordered, and none of its elements is let gather at a face. Its contact angle is only formal."], "work_of_adhesion_J_per_m2": 3.9, "work_to_part_J_per_m2": 3.98, "work_to_part_before_sides_relax_J_per_m2": 4.45, "work_to_part_by_PET_MAD_J_per_m2": 3.55, "given_back_as_sides_relax_J_per_m2": {"film": 0.3, "ceramic": 0.18}, "contact_angle_degrees": 0, "metal_surface_energy_J_per_m2": 1.95, "ceramic_surface_energy_mean_of_both_faces_J_per_m2": 3.75, "first_layer_above_highest_ceramic_atom_angstrom": 1.94, "first_layer_to_nearest_ceramic_atom": {"Cu–C": {"least_angstrom": 1.9, "mean_angstrom": 2.48, "film_atoms": 7, "film_atoms_near_the_least": 4, "near_means_within_angstrom": 0.35}, "Cu–Ta": {"least_angstrom": 2.6, "mean_angstrom": 2.69, "film_atoms": 7, "film_atoms_near_the_least": 7, "near_means_within_angstrom": 0.35}, "Pd–C": {"least_angstrom": 2.04, "mean_angstrom": 2.6, "film_atoms": 7, "film_atoms_near_the_least": 3, "near_means_within_angstrom": 0.35}, "Pd–Ta": {"least_angstrom": 2.56, "mean_angstrom": 2.71, "film_atoms": 7, "film_atoms_near_the_least": 7, "near_means_within_angstrom": 0.35}}, "in_the_top_angstrom_of_a_cell_of_the_bare_face": "1 C and 1 Ta", "area_angstrom2": 84.2, "film_principal_strains": [0.0383, -0.069], "angle_as_laid_between_film_shortest_in_plane_bond_and_face_shortest_repeat_degrees": 32.2, "k_mesh": [3, 3, 1], "crystals": ["CuPd is indexed in Pm-3m, with a = 2.966 Å, as DFT relaxed it. It started from the Crystallography Open Database's entry 9008813, which PET-MAD relaxed first."], "structure_relaxed_by_PET_MAD": {"cell_angstrom": [[0.0, 8.909, 0.0], [-9.449, 0.0, 0.0], [0.0, 0.0, 27.395]], "elements": ["C", "C", "C", "C", "C", "C", "Ta", "Ta", "Ta", "Ta", "Ta", "Ta", "C", "C", "C", "C", "C", "C", "Ta", "Ta", "Ta", "Ta", "Ta", "Ta", "C", "C", "C", "C", "C", "C", "Ta", "Ta", "Ta", "Ta", "Ta", "Ta", "C", "C", "C", "C", "C", "C", "Ta", "Ta", "Ta", "Ta", "Ta", "Ta", "C", "C", "C", "C", "C", "C", "Ta", "Ta", "Ta", "Ta", "Ta", "Ta", "C", "C", "C", "C", "C", "C", "Ta", "Ta", "Ta", "Ta", "Ta", "Ta", "Pd", "Pd", "Pd", "Pd", "Pd", "Pd", "Pd", "Cu", "Cu", "Cu", "Cu", "Cu", "Cu", "Cu", "Pd", "Pd", "Pd", "Pd", "Pd", "Pd", "Pd", "Cu", "Cu", "Cu", "Cu", "Cu", "Cu", "Cu", "Pd", "Pd", "Pd", "Pd", "Pd", "Pd", "Pd", "Cu", "Cu", "Cu", "Cu", "Cu", "Cu", "Cu", "Pd", "Pd", "Pd", "Pd", "Pd", "Pd", "Pd", "Cu", "Cu", "Cu", "Cu", "Cu", "Cu", "Cu"], "positions_angstrom": [[-6.299, 2.229, 5.5], [-6.299, 6.683, 5.5], [-3.149, 2.229, 5.5], [-3.149, 6.683, 5.5], [-9.448, 2.229, 5.5], [-9.448, 6.683, 5.5], [-6.299, 0.002, 5.688], [-6.299, 4.456, 5.688], [-3.149, 0.002, 5.688], [-3.149, 4.456, 5.688], [-9.448, 0.002, 5.688], [-9.448, 4.456, 5.688], [-4.724, 0.002, 7.068], [-4.724, 4.456, 7.068], [-1.574, 0.002, 7.068], [-1.574, 4.456, 7.068], [-7.874, 0.002, 7.068], [-7.874, 4.456, 7.068], [-4.724, 2.229, 6.974], [-4.724, 6.683, 6.974], [-1.574, 2.229, 6.974], [-1.574, 6.683, 6.974], [-7.874, 2.229, 6.974], [-7.874, 6.683, 6.974], [-6.299, 2.227, 8.652], [-6.299, 6.681, 8.652], [-3.15, 2.227, 8.652], [-3.15, 6.681, 8.652], [0.0, 2.227, 8.652], [0.0, 6.681, 8.652], [-6.299, 0.0, 8.652], [-6.299, 4.454, 8.652], [-3.15, 0.0, 8.652], [-3.15, 4.454, 8.652], [0.0, 0.0, 8.652], [0.0, 4.454, 8.652], [-4.725, 0.006, 10.221], [-4.734, 4.458, 10.23], [-1.561, -0.001, 10.224], [-1.566, 4.452, 10.229], [-7.859, 0.002, 10.23], [-7.902, 4.455, 10.234], [-4.74, 2.233, 10.205], [-4.728, 6.685, 10.201], [-1.546, 2.223, 10.225], [-1.564, 6.682, 10.225], [-7.884, 2.224, 10.26], [-7.887, 6.688, 10.236], [-6.323, 2.235, 11.856], [-6.309, 6.688, 11.815], [-3.145, 2.231, 11.816], [-3.148, 6.682, 11.829], [-9.44, 2.223, 11.876], [-9.449, 6.669, 11.846], [-6.282, 0.022, 11.815], [-6.357, 4.452, 11.847], [-3.177, -0.004, 11.834], [-3.104, 4.464, 11.848], [-9.414, 0.001, 11.842], [-9.461, 4.437, 11.815], [-4.582, 0.034, 13.374], [-4.742, 4.478, 13.339], [-1.572, -0.02, 13.356], [-1.79, 4.451, 13.469], [-7.855, 0.002, 13.429], [-7.817, 4.432, 13.445], [-4.734, 2.327, 13.257], [-4.742, 6.614, 13.255], [-1.594, 2.132, 13.274], [-1.567, 6.733, 13.273], [-7.877, 2.214, 13.356], [-7.854, 6.71, 13.275], [-5.774, 11.067, 15.661], [-4.066, 7.258, 15.658], [-12.179, 12.214, 15.404], [-8.165, 9.32, 15.514], [-6.662, 6.418, 15.598], [-10.948, 8.584, 15.454], [-9.608, 13.412, 14.625], [-7.358, 12.902, 15.395], [-6.026, 8.711, 14.549], [-4.832, 13.568, 15.331], [-9.945, 11.01, 15.63], [-9.13, 6.885, 15.584], [-3.666, 9.742, 15.168], [-11.499, 5.823, 15.668], [-6.179, 13.049, 17.652], [-4.837, 9.204, 17.55], [-3.513, 5.306, 17.653], [-8.795, 11.786, 17.656], [-7.586, 7.83, 17.71], [-11.614, 10.457, 17.57], [-10.26, 6.639, 17.765], [-6.934, 10.324, 17.746], [-5.467, 6.688, 17.784], [-4.174, 11.732, 17.611], [-9.568, 9.21, 17.67], [-8.268, 5.339, 17.454], [-12.24, 7.95, 17.722], [-10.863, 12.998, 17.554], [-5.522, 11.104, 19.798], [-4.172, 7.286, 19.798], [-12.272, 12.377, 19.798], [-8.222, 9.831, 19.798], [-6.872, 6.014, 19.798], [-10.922, 8.559, 19.798], [-9.572, 13.649, 19.798], [-7.547, 12.377, 19.798], [-6.197, 8.559, 19.798], [-4.847, 13.649, 19.798], [-10.247, 11.104, 19.798], [-8.897, 7.286, 19.798], [-3.498, 9.831, 19.798], [-11.597, 6.014, 19.798], [-6.197, 13.013, 21.895], [-4.848, 9.195, 21.895], [-3.498, 5.377, 21.895], [-8.897, 11.74, 21.895], [-7.547, 7.922, 21.895], [-11.597, 10.468, 21.895], [-10.247, 6.65, 21.895], [-6.872, 10.468, 21.895], [-5.522, 6.65, 21.895], [-4.172, 11.74, 21.895], [-9.572, 9.195, 21.895], [-8.222, 5.377, 21.895], [-12.272, 7.922, 21.895], [-10.922, 13.013, 21.895]]}, "structure_relaxed_by_DFT": {"cell_angstrom": [[0.0, 8.909, 0.0], [-9.449, 0.0, 0.0], [0.0, 0.0, 27.395]], "elements": ["C", "C", "C", "C", "C", "C", "Ta", "Ta", "Ta", "Ta", "Ta", "Ta", "C", "C", "C", "C", "C", "C", "Ta", "Ta", "Ta", "Ta", "Ta", "Ta", "C", "C", "C", "C", "C", "C", "Ta", "Ta", "Ta", "Ta", "Ta", "Ta", "C", "C", "C", "C", "C", "C", "Ta", "Ta", "Ta", "Ta", "Ta", "Ta", "C", "C", "C", "C", "C", "C", "Ta", "Ta", "Ta", "Ta", "Ta", "Ta", "C", "C", "C", "C", "C", "C", "Ta", "Ta", "Ta", "Ta", "Ta", "Ta", "Pd", "Pd", "Pd", "Pd", "Pd", "Pd", "Pd", "Cu", "Cu", "Cu", "Cu", "Cu", "Cu", "Cu", "Pd", "Pd", "Pd", "Pd", "Pd", "Pd", "Pd", "Cu", "Cu", "Cu", "Cu", "Cu", "Cu", "Cu", "Pd", "Pd", "Pd", "Pd", "Pd", "Pd", "Pd", "Cu", "Cu", "Cu", "Cu", "Cu", "Cu", "Cu", "Pd", "Pd", "Pd", "Pd", "Pd", "Pd", "Pd", "Cu", "Cu", "Cu", "Cu", "Cu", "Cu", "Cu"], "positions_angstrom": [[-6.299, 2.229, 5.5], [-6.299, 6.683, 5.5], [-3.149, 2.229, 5.5], [-3.149, 6.683, 5.5], [-9.448, 2.229, 5.5], [-9.448, 6.683, 5.5], [-6.299, 0.002, 5.688], [-6.299, 4.456, 5.688], [-3.149, 0.002, 5.688], [-3.149, 4.456, 5.688], [-9.448, 0.002, 5.688], [-9.448, 4.456, 5.688], [-4.724, 0.002, 7.068], [-4.724, 4.456, 7.068], [-1.574, 0.002, 7.068], [-1.574, 4.456, 7.068], [-7.874, 0.002, 7.068], [-7.874, 4.456, 7.068], [-4.724, 2.229, 6.974], [-4.724, 6.683, 6.974], [-1.574, 2.229, 6.974], [-1.574, 6.683, 6.974], [-7.874, 2.229, 6.974], [-7.874, 6.683, 6.974], [-6.299, 2.227, 8.652], [-6.299, 6.681, 8.652], [-3.15, 2.227, 8.652], [-3.15, 6.681, 8.652], [0.0, 2.227, 8.652], [0.0, 6.681, 8.652], [-6.299, 0.0, 8.652], [-6.299, 4.454, 8.652], [-3.15, 0.0, 8.652], [-3.15, 4.454, 8.652], [0.0, 0.0, 8.652], [0.0, 4.454, 8.652], [-4.728, 0.004, 10.229], [-4.731, 4.457, 10.234], [-1.564, -0.0, 10.234], [-1.56, 4.453, 10.234], [-7.868, 0.002, 10.233], [-7.896, 4.451, 10.235], [-4.732, 2.227, 10.252], [-4.728, 6.692, 10.25], [-1.562, 2.229, 10.262], [-1.573, 6.68, 10.264], [-7.876, 2.225, 10.277], [-7.883, 6.681, 10.269], [-6.308, 2.233, 11.838], [-6.308, 6.684, 11.815], [-3.149, 2.234, 11.811], [-3.15, 6.684, 11.825], [-9.444, 2.227, 11.853], [-9.45, 6.672, 11.838], [-6.279, 0.014, 11.847], [-6.338, 4.464, 11.837], [-3.192, 0.002, 11.855], [-3.104, 4.458, 11.853], [-9.427, -0.008, 11.839], [-9.455, 4.446, 11.879], [-4.627, 0.035, 13.38], [-4.739, 4.476, 13.34], [-1.571, -0.012, 13.364], [-1.7, 4.459, 13.382], [-7.855, 0.003, 13.434], [-7.818, 4.416, 13.452], [-4.722, 2.327, 13.278], [-4.742, 6.612, 13.271], [-1.602, 2.128, 13.283], [-1.576, 6.717, 13.281], [-7.864, 2.234, 13.317], [-7.859, 6.718, 13.288], [-5.764, 11.036, 15.657], [-4.068, 7.213, 15.67], [-12.214, 12.199, 15.416], [-8.176, 9.429, 15.493], [-6.663, 6.334, 15.596], [-10.938, 8.576, 15.443], [-9.632, 13.465, 14.737], [-7.395, 12.828, 15.409], [-6.032, 8.646, 14.627], [-4.85, 13.531, 15.315], [-10.004, 11.047, 15.659], [-9.077, 6.944, 15.614], [-3.656, 9.721, 15.182], [-11.463, 5.879, 15.736], [-6.181, 13.03, 17.633], [-4.827, 9.179, 17.534], [-3.519, 5.274, 17.625], [-8.775, 11.772, 17.633], [-7.569, 7.837, 17.658], [-11.624, 10.436, 17.558], [-10.236, 6.651, 17.769], [-6.914, 10.319, 17.737], [-5.472, 6.661, 17.765], [-4.184, 11.704, 17.601], [-9.559, 9.214, 17.646], [-8.269, 5.325, 17.441], [-12.232, 7.924, 17.696], [-10.848, 12.99, 17.531], [-5.517, 11.093, 19.759], [-4.167, 7.275, 19.759], [-12.266, 12.365, 19.759], [-8.217, 9.82, 19.759], [-6.867, 6.002, 19.759], [-10.916, 8.548, 19.759], [-9.566, 13.638, 19.759], [-7.542, 12.365, 19.759], [-6.192, 8.548, 19.759], [-4.842, 13.638, 19.759], [-10.241, 11.093, 19.759], [-8.891, 7.275, 19.759], [-3.492, 9.82, 19.759], [-11.591, 6.002, 19.759], [-6.192, 13.002, 21.856], [-4.842, 9.184, 21.856], [-3.492, 5.366, 21.856], [-8.892, 11.729, 21.856], [-7.542, 7.911, 21.856], [-11.591, 10.456, 21.856], [-10.241, 6.638, 21.856], [-6.867, 10.456, 21.856], [-5.517, 6.638, 21.856], [-4.167, 11.729, 21.856], [-9.566, 9.184, 21.856], [-8.216, 5.366, 21.856], [-12.266, 7.911, 21.856], [-10.916, 13.002, 21.856]]}, "work_of_adhesion_is_capped": "The calculated work to part is larger than the metal's own work of cohesion, so the work of adhesion is the latter. The work to part is the interface's, and a margin of under about 0.1 J/m² doesn't settle which would break first.", "run_times": ["search of a film's placings with PET-MAD (128 atoms): 85 s on 16 vCPUs (Intel Xeon).", "r²SCAN+rVV10 relaxation of a slab, 5 runs (56 to 128 atoms): 52 to 1,130 s each on 16 vCPUs (AMD EPYC, Intel Xeon)."]}